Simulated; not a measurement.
{"formula": "Sc4PtZnGa2", "space_group": "R-3m", "property": "electric field gradients and quadrupole couplings", "method": {"name": "r²SCAN", "program": "dft", "known_error": "These runs use's own PAW data, which differ from the ground state's."}, "notes": ["The gradients are for atoms at rest. Vzz is the tensor's principal value of largest size. A coupling is the size of eQVzz/h, for the isotope's tabulated quadrupole moment Q (Stone, IAEA, INDC(NDS)-0833, 2021). A site's number counts its element's sites in the structure's order.", "Spin–orbit coupling is left out, which can move the gradients at and beside Pt. In our tests it moved some heavy elements' by next to nothing, and Bi's in Bi₂Se₃ by over half.", "We haven't compared a gradient at Pt with measurement, so the known error doesn't cover it."], "caution": "Some of these results are doubtful; see the notes after them.", "structure": {"cell": {"a": 4.705, "c": 23.015}, "sites": [["Sc", "6c", 0, 0, 0.1223], ["Sc", "6c", 0, 0, 0.3729], ["Pt", "3a", 0, 0, 0], ["Zn", "3b", 0, 0, 0.5], ["Ga", "6c", 0, 0, 0.2461]], "relaxed_in": "r²SCAN", "starting_structure": "a calculated one from the Alexandria database"}, "values": {"sites": {"Sc1": {"Vzz_1e21_V_per_m2": -1.11, "asymmetry": 0.0, "isotope": "45Sc", "quadrupole_coupling_size_MHz": 5.93, "highest_NQR_line_MHz": 1.27}, "Sc2": {"Vzz_1e21_V_per_m2": 1.34, "asymmetry": 0.0, "isotope": "45Sc", "quadrupole_coupling_size_MHz": 7.12, "highest_NQR_line_MHz": 1.53}, "Pt": {"Vzz_1e21_V_per_m2": 7.34, "asymmetry": 0.0, "Vzz_axis": "along c (towards a neighbouring Sc)"}, "Zn": {"Vzz_1e21_V_per_m2": -0.72, "asymmetry": 0.0, "isotope": "67Zn", "quadrupole_coupling_size_MHz": 2.13, "highest_NQR_line_MHz": 0.638}, "Ga": {"Vzz_1e21_V_per_m2": 0.13, "asymmetry": 0.0, "isotope": "69Ga", "quadrupole_coupling_size_MHz": 0.531, "highest_NQR_line_MHz": 0.265}}}, "ground_state": {"method": "r²SCAN", "program": "dft", "energy_above_hull_meV_per_atom": 28, "magnetic_order": "none"}, "notes_on_the_results": {"notes": ["By Löwdin's projections in the DFT code, Pt's d orbitals hold 8.99 electrons, and dxy + dx²−y² − (dxz + dyz)/2 − dz² is 0.00, with z along the axis of Vzz. These counts move charge from anions to cations, so they compare only between sites with like neighbours, and to about 0.03 electron. A positive imbalance makes Vzz more positive, but uneven p orbitals, which aren't counted, often outweigh it.", "The gradient at Pt is what is left of large parts that cancel.", "At Sc1, Sc2, Zn and Ga, a coarser mesh of k-points may change the gradient by up to a quarter, or by 0.04 × 10²¹ V/m² where it is small."]}, "run_times": {"this_property": ["r²SCAN single point with electric field gradients (8 atoms, 2,916 k-points): 87 s on 4 vCPUs (Intel Xeon).", "r²SCAN single point with electric field gradients on a coarser k-mesh as a check (8 atoms, 1,372 k-points): 44 s on 4 vCPUs (Intel Xeon).", "r²SCAN single point (8 atoms, 784 k-points): 22 s on 4 vCPUs (AMD EPYC).", "Together these used 10 vCPU-minutes."]}}